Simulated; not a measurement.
{"formula": "NaCmTe2", "space_group": "R-3m", "property": "band gap", "method": {"name": "HSE06, without phonons or spin–orbit coupling, but for the values that name the coupling", "program": "dft", "known_error": "We have no test on such magnets, and in our tests on four magnetic dioxides of actinides HSE06 missed the measured gap by 0.3 eV on average."}, "notes": ["Whether the gap is direct is judged in the zone of the magnetic cell, which is twice as large as the crystal's primitive cell and folds its bands.", "That is with the moments along c, and is only an estimate, since a magnet's band edges may be other states in the two methods.", "The remaining notes are on the crystal's structure and ground state.", "Nearly all the compounds of Cm from which the hull is built are copies of like elements' compounds, so a missing competing phase is likelier than usual.", "r²SCAN+rVV10 can choose the wrong magnetic order, or give one to a crystal that really has none."], "structure": {"cell": {"a": 4.471, "c": 22.275}, "sites": [["Na", "3a", 0, 0, 0], ["Cm", "3b", 0, 0, 0.5], ["Te", "6c", 0, 0, 0.2466]], "relaxed_in": "r²SCAN+rVV10", "starting_structure": "a guess, made by putting other elements into another crystal's structure, with its cell estimated from like compounds, by learned potentials and a fit to DFT's volumes"}, "values": {"band_gap_eV": 1.85, "gap_type": "indirect", "least_direct_gap_eV": 2.01, "band_gap_with_spin_orbit_eV": 1.59}, "ground_state": {"method": "r²SCAN+rVV10", "program": "dft", "energy_above_hull_meV_per_atom": 0, "band_gap_eV": 1.57, "band_gap_with_spin_orbit_eV": 1.31, "magnetic_order": "antiferromagnetic"}, "notes_on_the_results": {"notes": ["The gap with spin–orbit coupling is HSE06's, less the 0.26 eV that the coupling takes from the gap in r²SCAN+rVV10 on this structure."]}, "run_times": {"this_property": ["HSE06 single point with band energies (8 atoms, 36 k-points, bands at 5 k-points, spin-polarised): 1.8 min on 16 vCPUs (AMD EPYC).", "PBEsol+U single point (8 atoms, 12 k-points, spin-polarised): 4 s on 4 vCPUs (AMD EPYC).", "HSE06 single point (8 atoms, 36 k-points, spin-polarised): 97 s on 16 vCPUs (AMD EPYC).", "Together these used 55 vCPU-minutes."]}}